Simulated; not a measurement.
{"formula": "LiFeInF6", "space_group": "P4_2nm", "property": "electric field gradients and quadrupole couplings", "method": {"name": "r²SCAN+U (U = 2.5 eV on Fe)", "program": "dft", "known_error": "In our tests on 74 crystals, none a known magnet or with a U, 83 quadrupole couplings lay typically 10% from the measured ones, but small ones can be far off, and in four salts with nearly degenerate d orbitals Fe's Mössbauer splittings were mostly 1.6 to 3 times too large."}, "notes": ["The gradients are for atoms at rest. Vzz is the tensor's principal value of largest size. A coupling is the size of eQVzz/h, for the isotope's tabulated quadrupole moment Q (Stone, IAEA, INDC(NDS)-0833, 2021). A site's number counts its element's sites in the structure's order.", "Spin–orbit coupling is left out, which can move the gradients at and beside In. In our tests it moved some heavy elements' by next to nothing, and Bi's in Bi₂Se₃ by over half.", "The gradients are those of the magnetic state, whose order, uneven filling of the orbitals or slight distortion can give a site a gradient or an asymmetry that the structure's symmetry forbids. Where it makes a site's atoms differ, the largest is given. An NQR line leaves out the hyperfine field of that order, which would split it.", "The remaining notes are on the crystal's structure and ground state.", "In our tests on five chlorides and bromides, the gap in r²SCAN with a U was up to 1.5 eV too narrow. We have tested no fluoride, whose gap may be several eV too narrow.", "r²SCAN+U can choose the wrong magnetic order, or give one to a crystal that really has none."], "caution": "Some of these results are doubtful; see the notes after them.", "values": {"sites": {"Li": {"Vzz_1e21_V_per_m2": -0.068, "asymmetry": 0.14, "isotope": "7Li", "quadrupole_coupling_size_MHz": 0.066, "highest_NQR_line_MHz": 0.033}, "Fe": {"Vzz_1e21_V_per_m2": 18.4, "asymmetry": 0.22}, "In": {"Vzz_1e21_V_per_m2": 5.72, "asymmetry": 0.08, "Vzz_axis": "at right angles to c", "isotope": "115In", "quadrupole_coupling_size_MHz": 107, "highest_NQR_line_MHz": 17.8}, "F1": {"Vzz_1e21_V_per_m2": 7.63, "asymmetry": 0.6}, "F2": {"Vzz_1e21_V_per_m2": -6.88, "asymmetry": 0.8}, "F3": {"Vzz_1e21_V_per_m2": 7.96, "asymmetry": 0.71}}}, "structure": {"cell": {"a": 4.762, "c": 9.668}, "sites": [["Li", "2a", 0, 0, 0], ["Fe", "2a", 0, 0, 0.3302], ["In", "2a", 0, 0, 0.6626], ["F", "4c", 0.1934, 0.1934, 0.1602], ["F", "4c", 0.2006, 0.2006, 0.498], ["F", "4c", 0.1997, 0.1997, 0.8291]], "relaxed_in": "r²SCAN+U (U = 2.5 eV on Fe)", "starting_structure": "a calculated one from the Alexandria database"}, "ground_state": {"method": "r²SCAN+U", "program": "dft", "energy_above_hull_meV_per_atom": 10, "magnetic_order": "antiferromagnetic", "kind_of_order_is_decided_in_this_method": false}, "notes_on_the_results": {"notes": ["Among the atoms of In, Vzz lies along 2 different directions.", "By Löwdin's projections, In's p orbital along the axis of Vzz holds 0.31 electrons, and the two across it 0.33 each on average. These counts move charge from anions to cations, so they compare only between sites with like neighbours, and to about 0.03 electron. In our tests an imbalance of under 0.2 electron followed the gradient poorly.", "Where the asymmetry is near 1, Vzz's sign and axis say little.", "The remaining notes are on the crystal's structure and ground state.", "The magnetic order is undecided, since the lowest states are too close to rank with confidence.", "The gap depends on the order: in r²SCAN+U and on the same k-points, another state, with a net moment of 4.0 μB per formula unit, has a gap that is 0.12 eV narrower.", "The electrons with a U may settle in several states, and this is the lowest that a search found in this cell."]}, "run_times": {"this_property": ["r²SCAN+U single point with electric field gradients (36 atoms, 96 k-points, spin-polarised): 47 s on 16 vCPUs (AMD EPYC).", "r²SCAN+U single point (36 atoms, 96 k-points, spin-polarised): 80 s on 16 vCPUs (Intel Xeon).", "Together these used 34 vCPU-minutes."]}}